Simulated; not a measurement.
{"formula": "RbK2GaI4", "space_group": "P2/m", "property": "effective masses", "method": {"name": "r²SCAN+rVV10 without spin–orbit coupling or phonons, as the bare bands' conductivity masses, averaged over each edge's carriers at 300 K", "program": "The DFT code and BoltzTraP2 26.3.1", "known_error": "We have no test on bands as narrow as its holes', whose masses depend strongly on the functional, and whose real carriers often hop as small polarons, while in our tests the electrons' masses of 12 semiconductors were 8% off HSE06's."}, "notes": ["A carrier's mass is the harmonic mean over directions.", "The distance to the next band is the least at one k-point, among the states within 0.1 eV of the edge.", "Spin–orbit coupling on its heavy atoms can change the masses markedly.", "Coordinates of k are in the reciprocal axes of the conventional cell.", "The remaining notes are on the crystal's structure and ground state.", "The gap of a halide in r²SCAN+rVV10 is typically 25 to 35% too narrow, by our tests."], "structure": {"cell": {"a": 8.542, "b": 4.927, "c": 8.556, "beta": 109.36}, "sites": [["Rb", "1a", 0, 0, 0], ["K", "1e", 0.5, 0.5, 0], ["K", "1g", 0.5, 0, 0.5], ["Ga", "1f", 0, 0.5, 0.5], ["I", "2m", 0.2423, 0, 0.7342], ["I", "2n", 0.2517, 0.5, 0.265]], "relaxed_in": "r²SCAN+rVV10", "starting_structure": "a calculated one from the Alexandria database"}, "values": {"electron_mass_mₑ": 0.64, "electron_masses_by_direction_mₑ": {"along b": 0.33, "at 9° from the normal to the bc plane": 0.88, "at 9° from c": 1.9}, "electron_density_of_states_mass_mₑ": 0.98, "effective_density_of_conduction_states_at_300_K_per_cm3": 2.4e+19, "conduction_bottom_at": "zone-boundary point k = (0, 0, 0.5)", "distance_to_the_next_conduction_band_eV": 0.63, "hole_mass_mₑ": 3.4, "hole_masses_by_direction_mₑ": {"at 4° from a": 2.6, "along b": 3.1, "at 4° from the normal to the ab plane": 6.1}, "hole_density_of_states_mass_mₑ": 7.8, "effective_density_of_valence_states_at_300_K_per_cm3": 5.4e+20, "valence_top_at": "zone-boundary point k = (0, 0.5, 0)", "distance_to_the_next_valence_band_eV": 0.63}, "ground_state": {"method": "r²SCAN+rVV10", "program": "dft", "energy_above_hull_meV_per_atom": 72, "magnetic_order": "none"}, "run_times": {"this_property": ["r²SCAN+rVV10 single point with band energies (8 atoms, 32 k-points, bands at 46 k-points): 14 s on 4 vCPUs (Intel Xeon).", "r²SCAN+rVV10 single point with band energies, 5 runs (8 atoms, 32 k-points): from 8 s (bands at 257 k-points) to 15 s (bands at 320 k-points) on 16 vCPUs, summing to 64 s.", "BoltzTraP2, band interpolation and Boltzmann transport (8 atoms, 2 bands, 806 irreducible k-points): 17 s on 4 vCPUs (Intel Xeon).", "Together these used 19 vCPU-minutes."]}}